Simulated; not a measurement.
{"material": "amorphous Ge₀.₉Mg₀.₁O₁.₉ on Ga₂AsP", "family": "amorphous insulators on silicon, germanium and other cubic channels", "design": {"channel": "Ga2AsP", "host": "Ge", "guest": "Mg", "share": 0.1, "nitrogen": 0}, "what": "one periodic stack of amorphous Ge₀.₉Mg₀.₁O₁.₉ and Ga₂AsP(001), with two interfaces", "formula": "Ga48Mg5As20Ge43O103P20", "method": "A stack is periodic, with two abrupt interfaces on Ga₂AsP(001), and has no native oxide, interlayer, hydrogen or fixed charge. Both of the channel's faces end in Ga. The insulator has just enough extra anions to take the electrons of the faces' cut bonds. The channel is an unstrained, ordered cell of eight atoms, and not a random alloy. The insulator was melted and quenched between the faces by the learned potential PET-MAD, with every mass set to 25 u, under restraints that keep the channel whole, its back bonds free of anions, the anions apart and the film unpolarised. Then r²SCAN relaxed it for up to about eight steps at one k-point, with the channel's inner planes held, and lined up the two sides by the potentials at their atoms. The insulator's edges are medians over 6 cells of the glass alone, which PET-MAD quenched and r²SCAN relaxed. They are from PBE0 with 1/ε∞ of exact exchange, in one snapshot of PET-MAD's zero-point and 300 K vibrations. The channel's edges are HSE06's at r²SCAN's lattice, with the valence edge raised as spin–orbit coupling raises r²SCAN's. The code is our DFT code, but for the channel's lattice and spin–orbit shift and the glass's ε∞, which are VASP's.", "check_against_measurements": {"summary": "This method failed its check, against internal photoemission from one group on 12 channels and photoemission from seven groups on silicon. Between channels, a change in the insulator's conduction edge over the channel's valence edge was 0.68 eV off (root mean square), where 0.5 was allowed and predicting no change gives 0.70. A change of insulator was 0.69 eV off for electrons, against 0.64, and 0.87 for holes, against 0.92. Without silica, both were about twice as far off as predicting no change. Against internal photoemission, the conduction edges of insulators other than silica lay 0.5 eV too low on silicon, on average, and 0.5 eV too high on germanium. Barriers for holes were 0.7 eV too high on average, and Al₂O₃'s and HfO₂'s on silicon 0.9 to 2.3 eV too high. Nine of the alloy channels weren't compared, SiGe among them. The channel's gap, which the barrier for electrons subtracts, is unchecked, as are the density, the permittivity and the bonds.", "properties": {}}, "caveats": ["The potential feels no long-range field, and it sets where the ions near the interface end up, and so the interface's dipole. Melting eight pairs again in r²SCAN moved their mean barriers by up to 0.7 eV, and the standard errors leave that out.", "A stack has a gap if r²SCAN gives it over 0.3 eV at its one k-point. The others are averaged in, and the mean is unsound if they are the majority.", "By our own rule, a cell is partly crystallised if its cations' strongest Bragg peak is over half a perfect crystal's. Glassy ones have 0.15 to 0.4 of it, and some lie between.", "The hybrid's gaps of these glasses can miss those of real films by about 2 eV either way. Silica's is 9.9 eV against a measured 8.9 (Afanas'ev and Stesmans, 2000)."], "this_stack": {"electron_barrier_ev": 0.256, "hole_barrier_ev": 4.206, "r2scan_gap_at_one_k_point_ev": 1.136}, "mean_of_all_stacks": {"electron_barrier_ev": -0.108, "hole_barrier_ev": 4.573, "percent_with_a_gap": 100.0}, "partly_crystallised": false, "strongest_bragg_peak_of_the_cations": 0.191, "mean_atom_of_the_channel_faces": {"bonds_to_insulator_anions": 2.312, "bonds_to_insulator_cations": 0.188, "bonds_along_the_face": 0.0, "share_with_under_four_bonds": 0.0}, "largest_force_left_ev_angstrom": 0.472, "quench_ps": 13.8, "structure_from_learned_potential": {"lattice_angstrom": [[11.115, 0.0, 0.0], [0.0, 11.115, 0.0], [0.0, 0.0, 34.369]], "sites_fractional": [["Ga", 0.0397, 0.031, 0.398], ["Ga", 0.2413, 0.2405, 0.4157], ["Ga", 0.0524, 0.531, 0.4096], ["Ga", 0.2737, 0.7881, 0.4094], ["Ga", 0.5304, 0.0363, 0.4045], ["Ga", 0.7412, 0.24, 0.4024], ["Ga", 0.5044, 0.4746, 0.4001], ["Ga", 0.7896, 0.8163, 0.4133], ["P", 0.1375, 0.3785, 0.3697], ["As", 0.3776, 0.1405, 0.3654], ["P", 0.15, 0.888, 0.3631], ["As", 0.3769, 0.6221, 0.3643], ["P", 0.6386, 0.3735, 0.3605], ["As", 0.8857, 0.1342, 0.3611], ["P", 0.6347, 0.8842, 0.3678], ["As", 0.8834, 0.6388, 0.3749], ["Ga", 0.0123, 0.2615, 0.3244], ["Ga", 0.2608, 0.0133, 0.3227], ["Ga", 0.012, 0.7542, 0.3273], ["Ga", 0.2515, 0.5032, 0.3242], ["Ga", 0.5073, 0.2549, 0.3231], ["Ga", 0.7516, 0.0038, 0.3242], ["Ga", 0.5091, 0.7482, 0.3268], ["Ga", 0.7558, 0.5111, 0.3259], ["P", 0.125, 0.125, 0.283], ["As", 0.375, 0.375, 0.283], ["P", 0.125, 0.625, 0.283], ["As", 0.375, 0.875, 0.283], ["P", 0.625, 0.125, 0.283], ["As", 0.875, 0.375, 0.283], ["P", 0.625, 0.625, 0.283], ["As", 0.875, 0.875, 0.283], ["Ga", 0.0044, 0.0, 0.2426], ["Ga", 0.2456, 0.25, 0.2426], ["Ga", 0.0044, 0.5, 0.2426], ["Ga", 0.2456, 0.75, 0.2426], ["Ga", 0.5044, 0.0, 0.2426], ["Ga", 0.7456, 0.25, 0.2426], ["Ga", 0.5044, 0.5, 0.2426], ["Ga", 0.7456, 0.75, 0.2426], ["P", 0.125, 0.375, 0.2021], ["As", 0.375, 0.125, 0.2021], ["P", 0.125, 0.875, 0.2021], ["As", 0.375, 0.625, 0.2021], ["P", 0.625, 0.375, 0.2021], ["As", 0.875, 0.125, 0.2021], ["P", 0.625, 0.875, 0.2021], ["As", 0.875, 0.625, 0.2021], ["Ga", 0.0044, 0.25, 0.1617], ["Ga", 0.2456, 0.0, 0.1617], ["Ga", 0.0044, 0.75, 0.1617], ["Ga", 0.2456, 0.5, 0.1617], ["Ga", 0.5044, 0.25, 0.1617], ["Ga", 0.7456, 0.0, 0.1617], ["Ga", 0.5044, 0.75, 0.1617], ["Ga", 0.7456, 0.5, 0.1617], ["P", 0.125, 0.125, 0.1213], ["As", 0.375, 0.375, 0.1213], ["P", 0.125, 0.625, 0.1213], ["As", 0.375, 0.875, 0.1213], ["P", 0.625, 0.125, 0.1213], ["As", 0.875, 0.375, 0.1213], ["P", 0.625, 0.625, 0.1213], ["As", 0.875, 0.875, 0.1213], ["Ga", 0.9985, 0.0069, 0.0792], ["Ga", 0.2471, 0.2483, 0.0813], ["Ga", 0.0076, 0.4952, 0.079], ["Ga", 0.2504, 0.7466, 0.0822], ["Ga", 0.5026, 0.0074, 0.0807], ["Ga", 0.7486, 0.2469, 0.0796], ["Ga", 0.5038, 0.509, 0.0789], ["Ga", 0.7457, 0.7473, 0.0798], ["P", 0.1302, 0.365, 0.0407], ["As", 0.3755, 0.1339, 0.0377], ["P", 0.1367, 0.8809, 0.0447], ["As", 0.363, 0.6239, 0.0386], ["P", 0.6299, 0.3782, 0.0416], ["As", 0.8815, 0.1386, 0.036], ["P", 0.6192, 0.8807, 0.0417], ["As", 0.8745, 0.6166, 0.0396], ["Ga", 0.0322, 0.2566, 0.9872], ["Ga", 0.2389, 0.0077, 0.9996], ["Ga", 0.0081, 0.7595, 0.0102], ["Ga", 0.2436, 0.4648, 0.9923], ["Ga", 0.4767, 0.2963, 0.002], ["Ga", 0.7601, 0.989, 0.0038], ["Ga", 0.4598, 0.7884, 0.006], ["Ga", 0.7628, 0.4731, 0.9963], ["O", 0.9838, 0.5305, 0.8174], ["O", 0.2883, 0.8478, 0.6426], ["O", 0.9649, 0.2383, 0.934], ["O", 0.9463, 0.9627, 0.9093], ["O", 0.3724, 0.7004, 0.8841], ["O", 0.3892, 0.381, 0.8052], ["O", 0.9268, 0.9304, 0.4224], ["O", 0.1237, 0.0997, 0.9754], ["O", 0.9625, 0.5155, 0.9199], ["O", 0.7791, 0.8411, 0.4676], ["Ge", 0.3265, 0.0972, 0.8725], ["Ge", 0.5172, 0.7289, 0.8676], ["O", 0.096, 0.4292, 0.6159], ["O", 0.0701, 0.6898, 0.7543], ["Ge", 0.9669, 0.1849, 0.7725], ["O", 0.5386, 0.2846, 0.9514], ["O", 0.8406, 0.0977, 0.4848], ["O", 0.1586, 0.9025, 0.5615], ["Ge", 0.1628, 0.8747, 0.5102], ["Ge", 0.8475, 0.5845, 0.5625], ["Ge", 0.3087, 0.5017, 0.7854], ["O", 0.5445, 0.8725, 0.8874], ["O", 0.531, 0.7916, 0.9556], ["O", 0.4322, 0.7735, 0.426], ["O", 0.8237, 0.3231, 0.4403], ["O", 0.5197, 0.0464, 0.9466], ["O", 0.346, 0.3615, 0.6062], ["O", 0.7814, 0.8421, 0.6293], ["Ge", 0.1318, 0.8863, 0.6456], ["O", 0.9172, 0.4995, 0.7417], ["O", 0.8734, 0.575, 0.6132], ["Ge", 0.0807, 0.0346, 0.5767], ["Ge", 0.2281, 0.4566, 0.5909], ["O", 0.1981, 0.4356, 0.5407], ["O", 0.4405, 0.9494, 0.7044], ["Ge", 0.9681, 0.3963, 0.8429], ["O", 0.2562, 0.0182, 0.5035], ["O", 0.8896, 0.8762, 0.9972], ["O", 0.4353, 0.3472, 0.4279], ["Mg", 0.1353, 0.1519, 0.4944], ["O", 0.8487, 0.0909, 0.7604], ["O", 0.5399, 0.9762, 0.6292], ["O", 0.9264, 0.9828, 0.5789], ["O", 0.6151, 0.4962, 0.7945], ["O", 0.6459, 0.1301, 0.4247], ["O", 0.8758, 0.7383, 0.5557], ["Ge", 0.0208, 0.7234, 0.7064], ["Ge", 0.5997, 0.2985, 0.7006], ["O", 0.5088, 0.4175, 0.5067], ["O", 0.1047, 0.1623, 0.552], ["Ge", 0.4126, 0.666, 0.6025], ["O", 0.0127, 0.7585, 0.9538], ["O", 0.3056, 0.0698, 0.8241], ["O", 0.9499, 0.4909, 0.5403], ["O", 0.5005, 0.328, 0.7389], ["O", 0.0057, 0.292, 0.4956], ["O", 0.4638, 0.1841, 0.5005], ["O", 0.4166, 0.007, 0.4414], ["O", 0.2517, 0.5908, 0.8232], ["O", 0.7549, 0.3018, 0.5209], ["Ge", 0.4072, 0.0402, 0.4899], ["Ge", 0.8811, 0.379, 0.9303], ["O", 0.5922, 0.62, 0.899], ["O", 0.0887, 0.5137, 0.4695], ["O", 0.9915, 0.2664, 0.7302], ["Ge", 0.5836, 0.0143, 0.7174], ["O", 0.3147, 0.451, 0.8958], ["O", 0.1417, 0.6534, 0.893], ["O", 0.792, 0.7476, 0.9251], ["O", 0.7002, 0.1739, 0.8981], ["O", 0.5942, 0.327, 0.5798], ["O", 0.2709, 0.6022, 0.6085], ["O", 0.9151, 0.2777, 0.8119], ["O", 0.7705, 0.0469, 0.8368], ["Mg", 0.0612, 0.0918, 0.9219], ["O", 0.733, 0.4236, 0.943], ["Ge", 0.4467, 0.9167, 0.9298], ["Ge", 0.1921, 0.6528, 0.4736], ["Ge", 0.8888, 0.9535, 0.4726], ["O", 0.4035, 0.4344, 0.982], ["O", 0.5532, 0.7118, 0.4989], ["Ge", 0.5593, 0.1705, 0.9178], ["O", 0.2323, 0.8172, 0.4646], ["O", 0.6332, 0.6908, 0.7398], ["O", 0.7374, 0.3388, 0.7215], ["Ge", 0.8876, 0.3732, 0.7131], ["Mg", 0.7763, 0.0172, 0.8932], ["O", 0.1744, 0.4565, 0.763], ["Ge", 0.4708, 0.661, 0.4589], ["O", 0.1559, 0.6581, 0.4217], ["Ge", 0.4992, 0.3979, 0.6125], ["O", 0.6409, 0.8129, 0.5673], ["O", 0.3374, 0.5866, 0.4759], ["O", 0.6026, 0.0271, 0.7679], ["O", 0.1573, 0.5989, 0.9768], ["Mg", 0.5514, 0.461, 0.9419], ["O", 0.4495, 0.1898, 0.8814], ["O", 0.3524, 0.8963, 0.976], ["O", 0.4993, 0.9601, 0.5219], ["O", 0.3196, 0.9684, 0.9021], ["O", 0.1209, 0.1299, 0.4318], ["O", 0.5748, 0.566, 0.4376], ["Ge", 0.041, 0.5425, 0.7695], ["Ge", 0.6535, 0.6966, 0.9402], ["O", 0.6203, 0.2546, 0.8129], ["O", 0.1683, 0.3552, 0.9532], ["Ge", 0.6334, 0.8544, 0.6154], ["Ge", 0.5524, 0.6294, 0.7778], ["Ge", 0.8508, 0.2541, 0.4843], ["O", 0.0269, 0.7887, 0.6236], ["O", 0.4063, 0.5987, 0.76], ["Ge", 0.0674, 0.6181, 0.9358], ["O", 0.2053, 0.181, 0.895], ["O", 0.1197, 0.0318, 0.6281], ["Ge", 0.0638, 0.4305, 0.513], ["Ge", 0.8832, 0.867, 0.9445], ["O", 0.11, 0.3801, 0.8639], ["O", 0.908, 0.3945, 0.6641], ["O", 0.852, 0.3654, 0.876], ["O", 0.0987, 0.8567, 0.6951], ["O", 0.752, 0.9704, 0.9501], ["Ge", 0.4284, 0.8974, 0.6567], ["Ge", 0.2681, 0.5884, 0.8729], ["O", 0.2608, 0.2804, 0.4702], ["O", 0.5183, 0.5518, 0.6018], ["O", 0.8645, 0.736, 0.7064], ["O", 0.0963, 0.1182, 0.7904], ["O", 0.028, 0.9554, 0.4965], ["Ge", 0.904, 0.8363, 0.5946], ["O", 0.6005, 0.1448, 0.6904], ["O", 0.3988, 0.7632, 0.5636], ["O", 0.6361, 0.5947, 0.9782], ["Ge", 0.6392, 0.3963, 0.5357], ["O", 0.549, 0.7284, 0.8185], ["Ge", 0.7478, 0.7971, 0.7328], ["Ge", 0.9874, 0.5104, 0.6412], ["Ge", 0.2528, 0.1147, 0.7763], ["O", 0.9118, 0.3891, 0.9848], ["Mg", 0.7535, 0.2331, 0.8457], ["Ge", 0.7484, 0.0066, 0.789], ["Ge", 0.1996, 0.3404, 0.9037], ["Ge", 0.5406, 0.3557, 0.7879], ["O", 0.0585, 0.6006, 0.6765], ["O", 0.5501, 0.3777, 0.6602], ["O", 0.13, 0.7123, 0.5168], ["O", 0.786, 0.8551, 0.7787], ["O", 0.6869, 0.9061, 0.7013], ["O", 0.5051, 0.7572, 0.639], ["Ge", 0.5204, 0.8132, 0.5345], ["O", 0.7052, 0.5381, 0.547], ["Ge", 0.4187, 0.3176, 0.4776]]}, "structure_after_r2scan": {"lattice_angstrom": [[11.115, 0.0, 0.0], [0.0, 11.115, 0.0], [0.0, 0.0, 34.369]], "sites_fractional": [["Ga", 0.0234, 0.0196, 0.3949], ["Ga", 0.2182, 0.2341, 0.4127], ["Ga", 0.0372, 0.5277, 0.4064], ["Ga", 0.2671, 0.8256, 0.4159], ["Ga", 0.514, 0.0204, 0.4004], ["Ga", 0.7288, 0.2208, 0.401], ["Ga", 0.513, 0.4467, 0.4003], ["Ga", 0.7785, 0.7997, 0.4087], ["P", 0.1255, 0.3754, 0.3687], ["As", 0.3654, 0.136, 0.3658], ["P", 0.1454, 0.8805, 0.3632], ["As", 0.403, 0.608, 0.3645], ["P", 0.6402, 0.3599, 0.3583], ["As", 0.8783, 0.1299, 0.3597], ["P", 0.6291, 0.8779, 0.3654], ["As", 0.8737, 0.6311, 0.3721], ["Ga", 0.0077, 0.2572, 0.3229], ["Ga", 0.2546, 0.0088, 0.3221], ["Ga", 0.0061, 0.7476, 0.3259], ["Ga", 0.2424, 0.5011, 0.3257], ["Ga", 0.5008, 0.247, 0.3224], ["Ga", 0.7467, 0.0009, 0.3225], ["Ga", 0.5126, 0.7527, 0.3235], ["Ga", 0.7523, 0.5065, 0.3243], ["P", 0.125, 0.125, 0.283], ["As", 0.375, 0.375, 0.283], ["P", 0.125, 0.625, 0.283], ["As", 0.375, 0.875, 0.283], ["P", 0.625, 0.125, 0.283], ["As", 0.875, 0.375, 0.283], ["P", 0.625, 0.625, 0.283], ["As", 0.875, 0.875, 0.283], ["Ga", 0.0044, 0.0, 0.2426], ["Ga", 0.2456, 0.25, 0.2426], ["Ga", 0.0044, 0.5, 0.2426], ["Ga", 0.2456, 0.75, 0.2426], ["Ga", 0.5044, 0.0, 0.2426], ["Ga", 0.7456, 0.25, 0.2426], ["Ga", 0.5044, 0.5, 0.2426], ["Ga", 0.7456, 0.75, 0.2426], ["P", 0.125, 0.375, 0.2021], ["As", 0.375, 0.125, 0.2021], ["P", 0.125, 0.875, 0.2021], ["As", 0.375, 0.625, 0.2021], ["P", 0.625, 0.375, 0.2021], ["As", 0.875, 0.125, 0.2021], ["P", 0.625, 0.875, 0.2021], ["As", 0.875, 0.625, 0.2021], ["Ga", 0.0044, 0.25, 0.1617], ["Ga", 0.2456, 0.0, 0.1617], ["Ga", 0.0044, 0.75, 0.1617], ["Ga", 0.2456, 0.5, 0.1617], ["Ga", 0.5044, 0.25, 0.1617], ["Ga", 0.7456, 0.0, 0.1617], ["Ga", 0.5044, 0.75, 0.1617], ["Ga", 0.7456, 0.5, 0.1617], ["P", 0.125, 0.125, 0.1213], ["As", 0.375, 0.375, 0.1213], ["P", 0.125, 0.625, 0.1213], ["As", 0.375, 0.875, 0.1213], ["P", 0.625, 0.125, 0.1213], ["As", 0.875, 0.375, 0.1213], ["P", 0.625, 0.625, 0.1213], ["As", 0.875, 0.875, 0.1213], ["Ga", 0.997, 0.0061, 0.0793], ["Ga", 0.2458, 0.248, 0.0809], ["Ga", 0.0078, 0.4948, 0.0796], ["Ga", 0.2498, 0.7437, 0.0818], ["Ga", 0.5012, 0.0065, 0.0807], ["Ga", 0.7474, 0.2464, 0.0793], ["Ga", 0.5014, 0.5087, 0.0789], ["Ga", 0.7429, 0.7467, 0.0799], ["P", 0.123, 0.3611, 0.0407], ["As", 0.3675, 0.1251, 0.0372], ["P", 0.1273, 0.8725, 0.0448], ["As", 0.3552, 0.6141, 0.0379], ["P", 0.6218, 0.3728, 0.0414], ["As", 0.8757, 0.1322, 0.0349], ["P", 0.6118, 0.8746, 0.0414], ["As", 0.8667, 0.6084, 0.04], ["Ga", 0.0236, 0.2452, 0.9875], ["Ga", 0.226, 0.998, 0.9999], ["Ga", 0.9938, 0.754, 0.0104], ["Ga", 0.2324, 0.449, 0.9891], ["Ga", 0.4686, 0.2851, 0.0024], ["Ga", 0.7499, 0.9822, 0.0031], ["Ga", 0.4494, 0.7807, 0.0069], ["Ga", 0.755, 0.4647, 0.996], ["O", 0.94, 0.4984, 0.814], ["O", 0.2478, 0.8176, 0.6388], ["O", 0.9531, 0.225, 0.9292], ["O", 0.9254, 0.9427, 0.9075], ["O", 0.3431, 0.6692, 0.8807], ["O", 0.3448, 0.3472, 0.8022], ["O", 0.9081, 0.9174, 0.4179], ["O", 0.1067, 0.0842, 0.9755], ["O", 0.9703, 0.478, 0.9147], ["O", 0.7637, 0.8192, 0.4632], ["Ge", 0.3006, 0.0853, 0.8756], ["Ge", 0.4886, 0.7046, 0.8681], ["O", 0.0591, 0.3962, 0.6117], ["O", 0.0238, 0.6575, 0.7507], ["Ge", 0.9308, 0.1516, 0.773], ["O", 0.5423, 0.2678, 0.9532], ["O", 0.8229, 0.0767, 0.4815], ["O", 0.1409, 0.8823, 0.5576], ["Ge", 0.1416, 0.8553, 0.5071], ["Ge", 0.8126, 0.5532, 0.5586], ["Ge", 0.2668, 0.4732, 0.7847], ["O", 0.5122, 0.8505, 0.8858], ["O", 0.5142, 0.7779, 0.9554], ["O", 0.3937, 0.7104, 0.4105], ["O", 0.7934, 0.3088, 0.4413], ["O", 0.4994, 0.0288, 0.946], ["O", 0.3104, 0.3279, 0.6011], ["O", 0.7449, 0.8222, 0.624], ["Ge", 0.0902, 0.8523, 0.6421], ["O", 0.8816, 0.4655, 0.7367], ["O", 0.838, 0.5322, 0.6084], ["Ge", 0.0502, 0.0071, 0.5731], ["Ge", 0.193, 0.4264, 0.5884], ["O", 0.1646, 0.4185, 0.5379], ["O", 0.4011, 0.9121, 0.7016], ["Ge", 0.9308, 0.3649, 0.8409], ["O", 0.2285, 0.0028, 0.4957], ["O", 0.8801, 0.8709, 0.9954], ["O", 0.4165, 0.3364, 0.4253], ["Mg", 0.1093, 0.135, 0.4908], ["O", 0.8171, 0.0531, 0.759], ["O", 0.4966, 0.9454, 0.6257], ["O", 0.8976, 0.9499, 0.5701], ["O", 0.5736, 0.4623, 0.7931], ["O", 0.6256, 0.1148, 0.4222], ["O", 0.8335, 0.7075, 0.5523], ["Ge", 0.9745, 0.6872, 0.7032], ["Ge", 0.5598, 0.2617, 0.6993], ["O", 0.4816, 0.385, 0.5057], ["O", 0.0745, 0.1353, 0.5486], ["Ge", 0.3806, 0.6299, 0.5984], ["O", 0.9841, 0.7324, 0.954], ["O", 0.2807, 0.0594, 0.8266], ["O", 0.9086, 0.4744, 0.5286], ["O", 0.4621, 0.2985, 0.7366], ["O", 0.9818, 0.2719, 0.4924], ["O", 0.45, 0.15, 0.4872], ["O", 0.4005, 0.948, 0.4368], ["O", 0.2048, 0.5637, 0.8208], ["O", 0.7273, 0.2663, 0.5215], ["Ge", 0.3807, 0.01, 0.4843], ["Ge", 0.8639, 0.3612, 0.9289], ["O", 0.5681, 0.6019, 0.8998], ["O", 0.0732, 0.4926, 0.465], ["O", 0.9546, 0.2289, 0.7292], ["Ge", 0.5442, 0.9771, 0.7157], ["O", 0.2574, 0.432, 0.8934], ["O", 0.1068, 0.6523, 0.8889], ["O", 0.768, 0.737, 0.9217], ["O", 0.6728, 0.149, 0.895], ["O", 0.56, 0.2905, 0.5781], ["O", 0.2376, 0.5711, 0.6058], ["O", 0.8691, 0.2499, 0.809], ["O", 0.7344, 0.0149, 0.8348], ["Mg", 0.0392, 0.069, 0.923], ["O", 0.723, 0.4233, 0.9413], ["Ge", 0.4242, 0.8991, 0.9302], ["Ge", 0.173, 0.6311, 0.4694], ["Ge", 0.8702, 0.9335, 0.4684], ["O", 0.3914, 0.4158, 0.9785], ["O", 0.5161, 0.7321, 0.4864], ["Ge", 0.5377, 0.1547, 0.9188], ["O", 0.2444, 0.7925, 0.4684], ["O", 0.5898, 0.6572, 0.7385], ["O", 0.7013, 0.2994, 0.717], ["Ge", 0.8524, 0.3338, 0.711], ["Mg", 0.7522, 0.994, 0.8922], ["O", 0.1359, 0.4295, 0.7595], ["Ge", 0.4461, 0.6308, 0.4559], ["O", 0.1408, 0.6535, 0.4192], ["Ge", 0.4632, 0.3612, 0.6105], ["O", 0.6007, 0.7866, 0.5636], ["O", 0.3168, 0.5592, 0.4737], ["O", 0.5679, 0.9898, 0.7656], ["O", 0.1562, 0.5829, 0.9695], ["Mg", 0.5416, 0.447, 0.944], ["O", 0.422, 0.1808, 0.8845], ["O", 0.3359, 0.8818, 0.9766], ["O", 0.4504, 0.9409, 0.5241], ["O", 0.2965, 0.9521, 0.9029], ["O", 0.1039, 0.1189, 0.4286], ["O", 0.5638, 0.5459, 0.4394], ["Ge", 0.0002, 0.5099, 0.7672], ["Ge", 0.6343, 0.6821, 0.94], ["O", 0.5802, 0.2186, 0.8091], ["O", 0.1494, 0.3299, 0.9546], ["Ge", 0.595, 0.8283, 0.6119], ["Ge", 0.5131, 0.599, 0.7786], ["Ge", 0.8254, 0.2331, 0.4836], ["O", 0.9916, 0.7568, 0.6162], ["O", 0.3672, 0.5703, 0.7603], ["Ge", 0.0501, 0.6021, 0.9334], ["O", 0.1744, 0.1607, 0.8958], ["O", 0.0775, 0.9988, 0.6249], ["Ge", 0.0355, 0.4135, 0.5082], ["Ge", 0.8625, 0.8502, 0.9437], ["O", 0.0745, 0.3321, 0.8567], ["O", 0.8759, 0.3538, 0.6616], ["O", 0.8172, 0.3444, 0.8748], ["O", 0.0506, 0.8209, 0.6904], ["O", 0.7335, 0.9565, 0.9495], ["Ge", 0.3878, 0.8641, 0.6539], ["Ge", 0.2266, 0.5706, 0.8706], ["O", 0.2402, 0.2651, 0.4681], ["O", 0.4849, 0.5149, 0.5996], ["O", 0.8182, 0.6995, 0.7016], ["O", 0.0633, 0.0975, 0.7924], ["O", 0.0133, 0.9356, 0.4896], ["Ge", 0.867, 0.8091, 0.5894], ["O", 0.5554, 0.108, 0.6886], ["O", 0.3668, 0.7114, 0.5554], ["O", 0.6239, 0.5841, 0.979], ["Ge", 0.6103, 0.3611, 0.5351], ["O", 0.5213, 0.6984, 0.8185], ["Ge", 0.7055, 0.7606, 0.7304], ["Ge", 0.9495, 0.4719, 0.6386], ["Ge", 0.2233, 0.1067, 0.7806], ["O", 0.8983, 0.3729, 0.9822], ["Mg", 0.7138, 0.2069, 0.8431], ["Ge", 0.7143, 0.9711, 0.7876], ["Ge", 0.1453, 0.3194, 0.9033], ["Ge", 0.4977, 0.323, 0.7865], ["O", 0.0179, 0.571, 0.6713], ["O", 0.5079, 0.3373, 0.658], ["O", 0.0952, 0.6966, 0.5087], ["O", 0.7508, 0.8204, 0.7751], ["O", 0.6442, 0.8683, 0.6978], ["O", 0.4663, 0.7265, 0.6339], ["Ge", 0.4806, 0.7912, 0.531], ["O", 0.6693, 0.5062, 0.544], ["Ge", 0.3972, 0.2931, 0.4736]]}, "definitions": "The barrier for holes is the channel's valence edge less the insulator's, and that for electrons is the insulator's conduction edge less the channel's. By our own rule, the glass's valence edge passes over one filled level for every 20 anions, which in oxides usually puts it 0.2 to 0.7 eV under the highest, and with nitrogen can put it further. Its conduction edge passes over up to as many empty levels that are spread over fewer than ten atoms.", "run_times": ["r²SCAN and HSE06 on the channel's crystal in our DFT code (8 atoms): 49 s on 16 vCPUs (AMD EPYC).", "melt, quench and vibrations of the glass with PET-MAD, 6 runs (116 atoms): 2,576 to 3,053 s each on 4 vCPUs (AMD EPYC).", "r²SCAN relaxation of the glass in our DFT code, 6 runs (116 atoms): 198 to 528 s each on 16 vCPUs (AMD EPYC, Intel Xeon).", "levels of the glass in our DFT code, once with HSE06 and twice with dielectric-dependent PBE0, 6 runs (116 atoms): 455 to 645 s each on 16 vCPUs (AMD EPYC).", "melt and quench of the insulator on the channel with PET-MAD, 10 runs (239 atoms): 1,155 to 1,737 s each on 16 vCPUs (AMD EPYC).", "r²SCAN relaxation of the stack in our DFT code, 10 runs (239 atoms): 249 to 513 s each on 16 vCPUs (AMD EPYC, Intel Xeon)."]}